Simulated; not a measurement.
{"formula": "TaSe2", "space_group": "R3m", "property": "a calculation that gave no result", "of": {"calculation": "a search for hops corrected by DFT", "settings": {"ion": "Se", "by": "vacancy", "directions": 1}}, "method": {"name": "a search for hops corrected by DFT, for the crystal as relaxed in r²SCAN+rVV10", "program": "UPET 0.3.1, and the DFT code"}, "notes": ["Those differ slightly, which adds to the error of any difference between the runs, and can by itself fail a check.", "The remaining notes are on the crystal's structure and ground state.", "The magnetic orders were compared without spin–orbit coupling, which is strong on Ta, and can change which is lowest.", "r²SCAN+rVV10 can choose the wrong magnetic order, or give one to a crystal that really has none."], "caution": "The crystal's structure or ground state is in some doubt; see the notes after the results.", "structure": {"cell": {"a": 3.451, "c": 19.483}, "sites": [["Ta", "3a", 0, 0, 0], ["Se", "3a", 0, 0, 0.2479], ["Se", "3a", 0, 0, 0.419]], "relaxed_in": "r²SCAN+rVV10", "starting_structure": "a calculated one from the Materials Project"}, "ground_state": {"method": "r²SCAN+rVV10", "program": "dft", "energy_above_hull_meV_per_atom": 0, "magnetic_order": "antiferromagnetic"}, "notes_on_the_results": {"notes": ["No barrier is given for Se by vacancies, since DFT didn't settle the saddle in 10 steps from the learned potential's structure. The search ran in the learned potential PET-OMat, in a supercell of 48 atoms that repeats every 9.7 Å, with the crystal's lattice held. The vacancy is made by removing Se²⁻, against a uniform background charge. The crystal's gap is too narrow to tell whether the vacancy keeps that charge, or passes some of it to the bands. As the potential relaxes it, without DFT, the vacancy is lowest at Se2. It is as low at Se1. In r²SCAN+rVV10, with the potential's correction for the cell's size, Se2 is the lowest, and Se1 is 0.01 eV higher. Energies are counted from the vacancy's lowest form, and the potential's values, with the same correction for the cell's size, are in brackets. Those values and all of the potential's other figures below come from structures that the potential relaxed and DFT didn't. The vacancy's hops calculated in r²SCAN+rVV10 are one from Se2 to Se2, of 3.45 Å along a, with its saddle at 1.19 eV (1.24); one from Se1 to Se1, of 3.45 Å along a, at 1.45 eV (1.32). DFT's steps broke off before they had settled the saddle at 1.45 eV, so that energy is only the last step's, and is no result. The potential's own energies, on structures that it relaxed and DFT didn't, give 1.24 eV. Taken as they stand, DFT's give a path in the ab plane at 1.19 eV, which includes −0.01 eV for the cell's size, from structures that the potential relaxed and DFT didn't. That figure comes from a run that broke down, so it is no result. In the supercell the potential has 1.25 eV for the saddle that limits its own easiest path, and on the same structures, with no atom moved, a second potential, MACE-MPA-0, has 1.24 eV.", "The remaining notes are on the crystal's structure and ground state.", "In its magnetic order, a distortion shifts atoms by up to 0.01 Å, which is averaged out in the structure that is given.", "Calculated moments can open a gap as narrow as this crystal's in one that is really a metal, as r²SCAN's do in TaSe₂, though a real gap may also be wider."]}, "run_times": {"this_calculation": ["The learned potential PET-OMat, relaxations and nudged elastic bands for a vacancy's hops, then single points of the smaller cell in MACE-MPA-0 (47 atoms, at least 6 paths, minima and saddles relaxed again with 287 atoms): 9.8 min on 16 vCPUs (AMD EPYC).", "The learned potential PET-OMat, finite-difference Hessian to precondition DFT's steps, 4 runs (47 atoms): 19 to 34 s each on 4 vCPUs, summing to 1.8 min.", "r²SCAN+rVV10 single point, 43 runs (47 atoms, 6 k-points, spin-polarised, charged cell): 39 s to 2.0 min each on 16 vCPUs (AMD EPYC), summing to 40 min.", "r²SCAN+rVV10 single point (47 atoms, 6 k-points, spin-polarised, charged cell): 4.4 min on 16 vCPUs (AMD EPYC).", "Together these used 15 vCPU-hours."]}}